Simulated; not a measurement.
{"formula": "Ni2PdO4", "space_group": "Cmmm", "property": "dielectric response", "method": {"name": "r²SCAN+U (U = 2.4 eV on Ni) finite displacements for the vibrations and the Born charges, by forces and Berry phases, and HSE06 perturbation theory for the electronic permittivity, at 0 K, in its magnetic order", "program": "dft", "known_error": "In our tests of this method on magnetic insulators in which HSE06 gave a value, most of them with a U, the electronic permittivity was typically 5% from the measured one (12 crystals, whose mean errors reached 10%), and the static one typically 7% (15, many measured at room temperature, whose mean errors reached 21%)."}, "notes": ["Perturbation theory here doesn't take r²SCAN with spin, so the electronic permittivity is HSE06's, on the same structure.", "The indices and the reflectance, at normal incidence, hold well below the gap and above the vibrations, and the polarisability is by Clausius and Mossotti's relation. A single permittivity is a mean over directions, and the single index and the reflectance follow from the mean electronic permittivity. The principal indices are listed lowest first, and the birefringence is their spread.", "Tensors have x along a and y in the plane of a and b, and a Born tensor is that of the atom at its site's listed position, with a row for each direction of the field. An element's sites are numbered in the structure's order.", "The listed frequencies are harmonic, at Γ and transverse, with each degenerate set given once. Stability away from Γ wasn't calculated.", "The remaining notes are on the crystal's structure and ground state.", "In our tests on oxides of divalent Mn or Ni, the gap in r²SCAN with a U was mostly too narrow, by up to 1.8 eV.", "r²SCAN+U can choose the wrong magnetic order, or give one to a crystal that really has none."], "values": {"static_permittivity": 9.99, "electronic_permittivity": 5.61, "ionic_permittivity": 4.38, "refractive_index": 2.37, "principal_refractive_indices": [2.098, 2.308, 2.664], "birefringence": 0.566, "reflectance_below_the_gap": 0.165, "electronic_polarisability_Å3_per_formula_unit": 10.8, "static_permittivity_tensor": [[8.02, 0, 0], [0, 9.21, 0], [0, 0, 12.7]], "electronic_permittivity_tensor": [[4.4, 0, 0], [0, 5.33, 0], [0, 0, 7.1]], "born_charges_e": [{"site": "Ni", "mean": 2.21, "tensor": [[2.23, -0.92, 0], [-1.14, 2.18, 0], [0, 0, 2.22]]}, {"site": "Pd", "mean": 2.93, "tensor": [[1.34, 0, 0], [0, 2.62, 0], [0, 0, 4.82]]}, {"site": "O1", "mean": -1.79, "tensor": [[-1.08, 0, 0], [0, -1.5, 0], [0, 0, -2.79]]}, {"site": "O2", "mean": -1.88, "tensor": [[-1.81, 0, 0], [0, -1.98, 0], [0, 0, -1.85]]}], "infrared_active_frequencies_cm-1": [142, 198, 222, 250, 302, 409, 419, 454, 542, 581, 608], "permittivity_that_each_adds": [0.1, 0.36, 0.06, 0.37, 0.67, 0.64, 0.58, 0.18, 0.94, 0.38, 0.1], "other_optical_frequencies_cm-1": [190, 289, 317, 517, 526, 529, 568], "highest_polar_longitudinal_frequency_cm-1": 661}, "structure": {"cell": {"a": 5.885, "b": 8.462, "c": 2.998}, "sites": [["Ni", "4e", 0.25, 0.25, 0], ["Pd", "2c", 0.5, 0, 0.5], ["O", "4g", 0.2756, 0, 0], ["O", "4j", 0, 0.2643, 0.5]], "relaxed_in": "r²SCAN+U (U = 2.4 eV on Ni)", "starting_structure": "a calculated one from the Alexandria database"}, "ground_state": {"method": "r²SCAN+U", "program": "dft", "energy_above_hull_meV_per_atom": 13, "magnetic_order": "antiferromagnetic"}, "notes_on_the_results": {"notes": ["Of the 4.38 that the ions add to the mean permittivity, 0.94 comes from the vibration at 542 cm⁻¹ (kinetic energy 77% O and 23% Pd), 0.67 from that at 302 cm⁻¹ (80% Ni and 11% Pd) and 0.64 from that at 409 cm⁻¹ (89% O). The lowest vibration that adds 0.1 or more is at 198 cm⁻¹ (50% Ni, 39% Pd and 11% O), and adds 0.36. The polar vibrations' mean frequency, weighted by what each adds and taken over inverse squares, is 343 cm⁻¹. That leaves out those under 198 cm⁻¹, which together add only 0.10.", "The lowest optical vibration's kinetic energy is 71% Ni and 24% Pd, and the highest one's 76% O and 23% Pd.", "The structure's symmetry forbids piezoelectricity.", "For comparison, the crystal was relaxed again and calculated wholly in PBEsol, with a U of 6.2 eV on Ni. Its volume there is 0.1% smaller. Its gap on the k-mesh is then 1.77 eV. That gives a mean electronic permittivity of 6.22 and a static one of 10.5, with the lowest vibration at 142 cm⁻¹. That relaxation, and any run in PBEsol with phonons or Berry phases, count in this record's times, but not in its values."]}, "run_times": {"this_property": ["r²SCAN+U finite-difference Γ-point phonons with their ground state (7 atoms, 224 k-points, spin-polarised): 44 s on 16 vCPUs (AMD EPYC).", "r²SCAN+U single point with Berry-phase polarisation, 7 runs (7 atoms, 360 k-points, spin-polarised): 29 to 46 s each on 4 vCPUs (Intel Xeon), summing to 4.8 min.", "r²SCAN+U single point with Berry-phase polarisation, 4 runs (7 atoms, 360 k-points, spin-polarised): 12 to 42 s each on 16 vCPUs (Intel Xeon), summing to 97 s.", "HSE06 single point (7 atoms, 54 k-points, spin-polarised): 15 s on 16 vCPUs (Intel Xeon).", "HSE06 DFPT permittivity and Born charges with their ground state (7 atoms, 54 k-points, further k-points of its own for the field's response, spin-polarised): 3.3 min on 16 vCPUs (Intel Xeon).", "PBEsol+U single point, 2 runs (7 atoms, spin-polarised): 7 s (120 k-points) and 15 s (540 k-points) on 4 vCPUs (AMD EPYC).", "PBEsol+U relaxation (7 atoms, 120 k-points, spin-polarised, 6 steps): 15 s on 4 vCPUs (Intel Xeon).", "PBEsol+U single point with band energies (7 atoms, 540 k-points, bands at 228 k-points, spin-polarised): 12 s on 16 vCPUs (AMD EPYC).", "PBEsol+U single point with band energies (7 atoms, 540 k-points, bands at 15 k-points, spin-polarised): 16 s on 4 vCPUs (AMD EPYC).", "PBEsol+U DFPT Γ-point phonons, permittivity and Born charges with their ground state (7 atoms, 224 k-points, further k-points of its own for the field's response, spin-polarised): 51 s on 16 vCPUs (Intel Xeon).", "Together these used 2.2 vCPU-hours."]}}